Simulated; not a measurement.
{"formula": "ZnCr2S4", "space_group": "Fd-3m", "property": "a calculation that gave no result", "of": "the optical frequencies, with the atoms that move in each", "method": {"name": "lattice dynamics at Γ, starting from the crystal as relaxed in revTPSS", "program": "VASP 6.6.1", "in_general": "The harmonic frequencies at the zone centre of the primitive cell are calculated in the ground state's own method and magnetic order, for a metal or an insulator. They leave out the longitudinal shift, anharmonicity and the rest of the zone, so they can't show that a crystal is stable. Against 15 or more crystals' measurements, r²SCAN's and HSE06's highest frequency was typically 2 or 3% off, more if soft. Our DFT code gives the force constants, or VASP the forces on displaced atoms, from which our own scripts take them. The scripts impose the crystal's symmetry and the acoustic sum rule, and find the modes."}, "notes": ["Its times may leave out other runs that it had begun."], "structure": {"origin_choice": 2, "cell": {"a": 9.971}, "sites": [["Zn", "8a", 0.125, 0.125, 0.125], ["Cr", "16d", 0.5, 0.5, 0.5], ["S", "32e", 0.2597, 0.2597, 0.2597]], "relaxed_in": "revTPSS", "starting_structure": "a measured one from the Crystallography Open Database"}, "notes_on_the_results": {"notes": ["It was stopped before it finished."]}, "run_times": {"this_calculation": ["VASP, revTPSS forces in one displaced cell for Γ phonons, unfinished (28 atoms, 64 k-points, spin-polarised): 4.0 h on 16 vCPUs (AMD EPYC)."]}}